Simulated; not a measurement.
{"formula": "C14H18F6N2O2", "space_group": "P-1", "property": "orbital make-up of the electronic states", "method": {"name": "r²SCAN+rVV10, with Löwdin's projections of the states", "program": "our DFT code", "known_error": "In our tests on 61 crystals, our DFT code and VASP agreed within 0.05 eV on a centre and 1 point on a share nine times in ten, but another choice of orbitals often changes a share by 10 to 60% of itself, and typically moves a centre by 0.1 eV, or by 0.3 for an early metal's d and 0.7 for a metal's p."}, "notes": ["Our DFT code projects the states on free atoms' orbitals, made orthogonal by Löwdin's method, and our own script averages over energy, so counts and shares are approximate.", "A shell's centre is the mean energy of the middle 80% of its filled states, over all its element's atoms, and its marks are the means around their 10% and 90% points. Its count includes its share of the bonds, so a formally empty shell has one too.", "Energies are from the valence-band top, and states are counted down to −12 eV. A shell may have gaps between its marks, so its centre is a mean and needn't be a level. Weight in a distant band can pull a mark far out, and the centre too.", "The shares of the highest filled and the lowest empty state are means over any states that are degenerate with them. Those within 0.3 eV can differ, since a flatter band nearby can outweigh that state.", "The rest of the states lies in shells that aren't named, such as most elements' outer s, or in no orbital, as between the atoms.", "The remaining notes are on the crystal's structure and ground state.", "In a crystal of molecules, the gap in r²SCAN+rVV10 was typically 35 to 45% narrower than by G₀W₀ in our tests."], "caution": "Some of these results are doubtful; see the notes after them.", "values": {"filled_shells": {"C 2p": {"electrons_per_atom": 2.6, "centre_eV": -4.85, "lower_mark_eV": -9.4, "upper_mark_eV": -1.7}, "H 1s": {"electrons_per_atom": 0.7, "centre_eV": -4.64, "lower_mark_eV": -9.5, "upper_mark_eV": -1.8}, "O 2p": {"electrons_per_atom": 4.6, "centre_eV": -2.76, "lower_mark_eV": -6.1, "upper_mark_eV": -0.4}, "N 2p": {"electrons_per_atom": 3.3, "centre_eV": -4.71, "lower_mark_eV": -10.4, "upper_mark_eV": -0.2}, "F 2p": {"electrons_per_atom": 5.1, "centre_eV": -6.02, "lower_mark_eV": -9.5, "upper_mark_eV": -4.2}}, "shares_within_0.3_eV_of_the_valence_band_top_percent": {"N 2p": 40, "O 2p": 28, "C 2p": 23, "H 1s": 6, "the rest": 2}, "shares_within_0.3_eV_of_the_conduction_band_bottom_percent": {"C 2p": 51, "O 2p": 19, "N 2p": 15, "F 2p": 6, "H 1s": 2, "the rest": 6}, "shares_of_the_highest_filled_state_percent": {"N 2p": 41, "C 2p": 28, "O 2p": 22, "H 1s": 6, "the rest": 2}, "shares_of_the_lowest_empty_state_percent": {"C 2p": 51, "O 2p": 19, "N 2p": 15, "F 2p": 6, "H 1s": 3, "the rest": 6}}, "structure": {"cell": {"a": 6.483, "b": 6.689, "c": 9.236, "alpha": 100.49, "beta": 108.74, "gamma": 102.16}, "sites": [["C", "2i", 0.025, 0.5002, 0.0872], ["C", "2i", 0.1012, 0.9277, 0.6768], ["C", "2i", 0.1492, 0.5737, 0.7112], ["C", "2i", 0.1644, 0.3478, 0.1355], ["C", "2i", 0.199, 0.334, 0.3041], ["C", "2i", 0.1945, 0.5543, 0.8797], ["C", "2i", 0.3434, 0.9914, 0.6737], ["H", "2i", 0.0455, 0.4205, 0.6268], ["H", "2i", 0.0781, 0.1886, 0.0531], ["H", "2i", 0.1255, 0.6614, 0.162], ["H", "2i", 0.287, 0.2178, 0.3356], ["H", "2i", 0.2786, 0.4299, 0.894], ["H", "2i", 0.2953, 0.4894, 0.3888], ["H", "2i", 0.3117, 0.7036, 0.9643], ["H", "2i", 0.3067, 0.618, 0.691], ["H", "2i", 0.3315, 0.3993, 0.1284], ["O", "2i", -0.0008, 0.0624, 0.6755], ["N", "2i", 0.0212, 0.7276, 0.6804], ["F", "2i", 0.3675, 0.8628, 0.5546], ["F", "2i", 0.3951, 0.1887, 0.6595], ["F", "2i", 0.5013, 0.9882, 0.8109]], "relaxed_in": "r²SCAN+rVV10", "starting_structure": "a measured one from the Crystallography Open Database"}, "ground_state": {"method": "r²SCAN+rVV10", "program": "our DFT code", "energy_above_hull_meV_per_atom": 253, "magnetic_order": "none"}, "notes_on_the_results": {"notes": ["What a shell has below the lowest energy that is counted, as in the 2s bands of N, O and F, is left out, so its count can be short. That limit may run through a band here, so the marks and centres of N 2p may depend on it.", "The remaining notes are on the crystal's structure and ground state.", "Its volume ends 5% smaller than in the measured structure from which it began. The calculation leaves out thermal and zero-point expansion."]}, "run_times": {"this_property": ["Our DFT code, r²SCAN+rVV10 single point with density of states (42 atoms, 60 k-points, 630-point k-mesh for the density of states): 76 s on 16 vCPUs (AMD EPYC)."]}}